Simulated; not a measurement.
{"formula": "Ba2AgPuS5", "space_group": "Cmc2_1", "property": "Bader charges", "method": {"name": "r²SCAN+rVV10, with Bader's analysis of the density", "program": "our DFT code", "known_error": "In our tests on over 100 crystals, our DFT code's and VASP's mean charges of an element differed by 0.01 e in the median, and by about 0.3 e at most, in perchlorates, where our DFT code's match a calculation with all the electrons."}, "notes": ["Sites are numbered by element in the order of the structure's list, and are given only where an element's atoms differ by 0.05 e or more.", "A Bader charge is not an oxidation state: in a salt it's usually smaller, and in an alloy it also counts how the atoms share the space.", "Our own script averages the atoms' charges, and gives any maximum of the density on a bond between two like atoms of a non-metal or metalloid to those atoms.", "Electrons between the atoms, as in an electride, count as an atom's unless the density has a maximum there.", "The values leave out spin–orbit coupling.", "The remaining notes are on the crystal's structure and ground state.", "A partly filled 5f shell has several states in r²SCAN, and a calculation can end in one that is up to 0.1 eV per atom above the lowest, with another gap and another ranking of the magnetic orders.", "r²SCAN puts the filled 5f levels of plutonium too high and the empty ones too low, which can close a gap, and then makes its magnetic order unreliable.", "r²SCAN+rVV10 can give a metal moments that are too large, or that the real one lacks, and can choose the wrong order."], "caution": "The crystal's structure or ground state is in some doubt; see the notes after the results.", "structure": {"cell": {"a": 4.151, "b": 17.743, "c": 12.639}, "sites": [["Ag", "4a", 0, 0.049, 0], ["Ba", "4a", 0, 0.3753, 0.1219], ["Ba", "4a", 0, 0.3842, 0.754], ["Pu", "4a", 0, 0.3023, 0.4276], ["S", "4a", 0, 0.0027, 0.6775], ["S", "4a", 0, 0.1549, 0.4364], ["S", "4a", 0, 0.1936, 0.0691], ["S", "4a", 0, 0.2048, 0.7893], ["S", "4a", 0, 0.4534, 0.3962]], "relaxed_in": "r²SCAN+rVV10", "starting_structure": "a calculated one from the Alexandria database"}, "values": {"mean_charges_e": {"Ag": 0.4, "Ba": 1.48, "Pu": 1.93, "S": -1.06}, "charges_of_unlike_sites_e": {"S1": -1.03, "S2": -1.19, "S3": -1.12, "S4": -1.15, "S5": -0.79}, "mean_basin_volumes_Å3": {"Ag": 20.0, "Ba": 25.8, "Pu": 18.8, "S": 28.5}}, "ground_state": {"method": "r²SCAN+rVV10", "program": "our DFT code", "energy_above_hull_meV_per_atom": 62, "magnetic_order": "ferromagnetic", "kind_of_order_is_decided_in_this_method": false}, "notes_on_the_results": {"notes": ["The remaining notes are on the crystal's structure and ground state.", "The ground state's moments on plutonium are the spins alone, without the orbital moments that spin–orbit coupling brings. The real moments on plutonium, and their order, may be quite different, or they may vanish.", "The magnetic order is undecided, since the states that were compared may fill their orbitals differently."]}, "run_times": {"this_property": ["Our DFT code, r²SCAN+rVV10 single point with Bader charges (18 atoms, 180 k-points, spin-polarised): 11 min on 16 vCPUs (Intel Xeon)."]}}